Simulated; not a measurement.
{"formula": "Ca2Zn2In", "space_group": "Immm", "property": "optical response and colour of a metal", "method": {"name": "r²SCAN", "program": "dft", "known_error": "In our tests on 21 metals, its reflectance near 633 nm missed the measured one by 4 percentage points in the median, but by 19 to 28 in copper, TiN and AuAl₂, and in an earlier test by 38 in VN."}, "notes": ["The spectrum is that of independent particles, without local fields or spin–orbit coupling. The free electrons' damping isn't calculated, but taken as 0.1 eV. The transitions between bands are smeared by 0.1 eV, and their lifetimes, which would smooth peaks and dips, are left out.", "A reflectance is a flat surface's at normal incidence, and the colour is that of its mirror reflection in daylight. They and ε are means over polarisations. The film is free-standing and has that mean ε, and the sunlight is AM1.5G. The sphere is far smaller than the wavelength, and a value for a range is a mean over photon energy.", "The lowest plasmon is taken as the first energy at which ε₁ rises through zero with an ε₂ under 2, or under 5 if that zero is sharp. The strongest peak of energy loss can lie far higher. Over 8 eV ε₁ often grazes zero, so the plasmon can be many eV wide, and another zero could have counted. Its energy hasn't been tested against measurement."], "values": {"unscreened_plasma_energy_of_free_electrons_eV": 4.65, "least_unscreened_plasma_energy_over_polarisations_eV": 4.33, "polarisation_of_plasmon_and_onset": "along a", "lowest_plasmon_eV": 10.89, "interband_onset_eV": null, "reflectance_percent": {"450 nm": 56, "550 nm": 67, "633 nm": 71, "650 nm": 71}, "permittivity_at_633_nm": {"ε1": -15, "ε2": 14}, "interband_ε2": {"0.5 eV": 27, "0.75 eV": 23, "1 eV": 45, "1.25 eV": 42, "1.5 eV": 31, "2 eV": 13, "3 eV": 5.7, "5 eV": 5.3}, "plasmonic_quality_−ε1/ε2_at_633_nm": 1.1, "colour_CIELAB": {"L*": 85, "a*": 0, "b*": 9, "C*": 9}, "sunlight_absorbed_by_an_opaque_piece_percent": 35, "daylight_through_a_10_nm_film_percent": 34, "width_of_hyperbolic_range_eV": 0.0, "absorption_of_a_small_sphere_in_water_um2_per_um3": {"400 to 700 nm": 23, "700 to 1350 nm": 4.9}, "mean_interband_ε2_from_800_to_2500_nm": 34}, "structure": {"cell": {"a": 4.549, "b": 5.661, "c": 9.385}, "sites": [["Ca", "4i", 0, 0, 0.2985], ["Zn", "4g", 0, 0.2791, 0], ["In", "2b", 0, 0.5, 0.5]], "relaxed_in": "r²SCAN", "starting_structure": "a calculated one from the Alexandria database"}, "ground_state": {"method": "r²SCAN", "program": "dft", "energy_above_hull_meV_per_atom": 26, "magnetic_order": "none"}, "notes_on_the_results": {"notes": ["The free electrons' plasma energy is 4.65 eV (4.8 along a, 4.8 along b and 4.3 along c). The plasmon is given for light polarised along a, where the crystal conducts best. That polarisation's ε₁ first rises through zero at 0.83 eV, but with an ε₂ of 35 that is too damped to count as a plasmon. The lowest zero that is sharp, or has little loss, is the plasmon at 10.89 eV.", "Up to 8 eV, the mean ε₂ of the transitions between bands has a local peak of 46 at 1.1 eV. For light polarised along a, the ε₂ of the transitions between bands is already over 1 at 0.3 eV, the lowest energy that is looked at, so no onset is given. A clear window, in which it stays under 1 just above the plasmon, is looked for only where the plasmon lies under 5 eV.", "At 633 nm, by axis, ε is −16 + 15i along a, −26 + 15i along b and −4.7 + 13i along c. Depending on the polarisation, it reflects 74% along a, 83% along b and 55% along c, a contrast of 28 points.", "The absorption of a small sphere of it in water has no strong, clear peak between 0.5 and 5 eV, but rises to 100 μm² per μm³ by 5 eV. The sphere's plasmon needs ε₁ near −3.5 and a small ε₂.", "From 2.84 eV to 4.84 eV, ε₁ is negative for one polarisation and positive for another, and that is the widest of several such stretches. But to count as hyperbolic it has to be larger in size than ε₂ in both, and no such range is 0.05 eV wide. Within that stretch it comes nearest at 3.44 eV, where ε is −4.9 + 8.8i along a, −5.1 + 3.0i along b and 1.5 + 6.8i along c."]}, "run_times": {"this_property": ["r²SCAN single point with independent-particle optics (5 atoms, 576 k-points, 288-point k-mesh for the optics, 75 bands, k·p interpolation between the k-points): 99 s on 4 vCPUs (Intel Xeon)."]}}